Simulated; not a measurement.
{"series": "CCOH*, on the clean faces of conductors", "what_changes": "the face", "about": "These values are gathered from the members' own records, and the series may have further members that aren't given here. A pair of members is compared in the methods that have both. The methods disagree on it if two put it in opposite orders, each by more than any stated margin, and it's otherwise too close to tell if one is within that margin. Signs are counted likewise. A percentage is null where the mean size is within the margin. Agreement between methods doesn't show that they're right.", "quantities": [{"quantity": "the energy of 2 CH4(g) + H2O(g) → CCOH* + 4.5 H2(g), in eV", "methods_and_checks": ["Plane-wave PAW DFT. rev-vdW-DF2 made the structures and vibrations, from starts that learned potentials proposed, and r²SCAN+rVV10, optB88-vdW and RPBE are single points on those structures. optB88-vdW is close kin to rev-vdW-DF2, so their agreement shows little, and RPBE has no dispersion, so it binds large fragments too weakly. A star marks what is adsorbed. Each fragment is alone in its cell on a clean face, where a film that grows is crowded and rough. Energies are electronic, with no zero-point energy unless they say so. Against 9 binding energies of H, O and small molecules on Ru, Rh and Ir, derived from measurements, the mean absolute error was 0.33 eV (29% of the mean size) in rev-vdW-DF2, 0.49 (43%) in r²SCAN+rVV10, 0.33 (29%) in optB88-vdW and 0.29 (25%) in RPBE. In rev-vdW-DF2, all of them were too strong. RPBE's error is mostly that of NH₃ and two alkanes, which it binds too weakly or not at all. In rev-vdW-DF2, 7 differences between them of over 0.2 eV (0.61 on average) were 25% off, and 100% had the right sign. So rev-vdW-DF2 missed our pass mark (0.2 eV and 25%, with differences under 50% off and 85% right in sign). Trends between faces are barely tested. No measured case had a halogen, a precursor or a large ligand, or was on Mo or a compound."], "members": [{"member": "Cu(111)", "rev-vdW-DF2": 4.59, "r²SCAN+rVV10": 4.75, "optB88-vdW": 4.57, "RPBE": 5.4}, {"member": "Ir(100)", "rev-vdW-DF2": 2.16, "r²SCAN+rVV10": 2.34, "optB88-vdW": 2.24, "RPBE": 3.07}, {"member": "Ir(211)", "rev-vdW-DF2": 1.98, "r²SCAN+rVV10": 2.13, "optB88-vdW": 2.12, "RPBE": 2.95}, {"member": "Rh(211)", "rev-vdW-DF2": 2.04, "r²SCAN+rVV10": 2.21, "optB88-vdW": 2.14, "RPBE": 3.03}, {"member": "Ru(0001)", "rev-vdW-DF2": 2.47, "r²SCAN+rVV10": 2.69, "optB88-vdW": 2.58, "RPBE": 3.42}, {"member": "Ru(10-11)", "rev-vdW-DF2": 2.03, "r²SCAN+rVV10": 2.26, "optB88-vdW": 2.14, "RPBE": 2.98}, {"member": "Ru(10-15)", "rev-vdW-DF2": 1.8, "r²SCAN+rVV10": 2.04, "optB88-vdW": 1.9, "RPBE": 2.79}, {"member": "RuAl(110)", "rev-vdW-DF2": 2.97, "r²SCAN+rVV10": 3.22, "optB88-vdW": 3.04, "RPBE": 3.74}, {"member": "η₂-CuAl(001)", "rev-vdW-DF2": 3.57, "r²SCAN+rVV10": 3.92, "optB88-vdW": 3.43, "RPBE": 4.56}], "agreement": {"margin": 0.05, "all methods but RPBE": {"on_each_member's_sign": {"agree": 9, "disagree": 0}, "on_each_pair's_order": {"agree": 33, "disagree": 0, "too_close_to_tell": 3}}, "all methods": {"on_each_member's_sign": {"agree": 9, "disagree": 0}, "on_each_pair's_order": {"agree": 32, "disagree": 0, "too_close_to_tell": 4}}, "r²SCAN+rVV10 against rev-vdW-DF2": {"on_each_member's_sign": {"agree": 9, "disagree": 0}, "on_each_pair's_order": {"agree": 34, "disagree": 0, "too_close_to_tell": 2}, "mean_difference": 0.217, "mean_absolute_difference_as_percent_of_the_mean_size": 8.3, "mean_absolute_difference_in_changes_between_members_as_percent_of_their_mean_size": 6.9}, "optB88-vdW against rev-vdW-DF2": {"on_each_member's_sign": {"agree": 9, "disagree": 0}, "on_each_pair's_order": {"agree": 33, "disagree": 0, "too_close_to_tell": 3}, "mean_difference": 0.0611, "mean_absolute_difference_as_percent_of_the_mean_size": 3.7, "mean_absolute_difference_in_changes_between_members_as_percent_of_their_mean_size": 8.8}, "RPBE against rev-vdW-DF2": {"on_each_member's_sign": {"agree": 9, "disagree": 0}, "on_each_pair's_order": {"agree": 33, "disagree": 0, "too_close_to_tell": 3}, "mean_difference": 0.926, "mean_absolute_difference_as_percent_of_the_mean_size": 35.3, "mean_absolute_difference_in_changes_between_members_as_percent_of_their_mean_size": 8.8}}}]}